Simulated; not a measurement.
{"formula": "Y5BiTe4", "space_group": "I4/mmm", "property": "orbital make-up of the electronic states", "method": {"name": "r²SCAN+rVV10, with Löwdin's projections of the states", "program": "our DFT code", "known_error": "In our tests on 61 crystals, our DFT code and VASP agreed within 0.05 eV on a centre and 1 point on a share nine times in ten, but another choice of orbitals often changes a share by 10 to 60% of itself, and typically moves a centre by 0.1 eV, or by 0.3 for an early metal's d and 0.7 for a metal's p."}, "notes": ["Our DFT code projects the states on free atoms' orbitals, made orthogonal by Löwdin's method, and our own script averages over energy, so counts and shares are approximate.", "A shell's centre is the mean energy of the middle 80% of its filled states, over all its element's atoms, and its marks are the means around their 10% and 90% points. Its count includes its share of the bonds, so a formally empty shell has one too.", "Energies are from the Fermi level, and states are counted down to −17 eV. A shell may have gaps between its marks, so its centre is a mean and needn't be a level. Weight in a distant band can pull a mark far out, and the centre too.", "Densities of states are of both spins, and are converged to about 5%, except beside narrow peaks and in dips. Those at the Fermi level are averaged over about 0.1 eV, so beside a steep edge they take in its tail.", "The rest of the states lies in shells that aren't named, such as most elements' outer s, or in no orbital, as between the atoms. Most metals' empty p shells aren't projected on, so their neighbours' counts and shares take in part of that weight.", "The d shell of Y is wide enough to take in part of the neighbours' states, so its weight in the filled states and at the Fermi level can be too high.", "These states are calculated without spin–orbit coupling, which would split Bi 6p and Te 5p."], "structure": {"cell": {"a": 4.363, "c": 30.853}, "sites": [["Y", "2a", 0, 0, 0], ["Y", "4e", 0, 0, 0.2015], ["Y", "4e", 0, 0, 0.3999], ["Bi", "2b", 0, 0, 0.5], ["Te", "4e", 0, 0, 0.101], ["Te", "4e", 0, 0, 0.3005]], "relaxed_in": "r²SCAN+rVV10", "starting_structure": "a calculated one from the Alexandria database"}, "values": {"filled_shells": {"Y 4d": {"electrons_per_atom": 2.2, "centre_eV": null, "lower_mark_eV": null, "upper_mark_eV": -0.3}, "Bi 6s": {"electrons_per_atom": 1.6, "centre_eV": -11.63, "lower_mark_eV": -11.9, "upper_mark_eV": -11.2}, "Bi 6p": {"electrons_per_atom": 3.9, "centre_eV": -3.04, "lower_mark_eV": -4.7, "upper_mark_eV": -2.0}, "Te 5s": {"electrons_per_atom": 1.6, "centre_eV": -12.99, "lower_mark_eV": -13.3, "upper_mark_eV": -12.7}, "Te 5p": {"electrons_per_atom": 4.5, "centre_eV": -4.69, "lower_mark_eV": -5.9, "upper_mark_eV": -3.6}}, "states_at_the_fermi_level_per_eV_per_atom": 0.54, "mean_states_per_eV_per_atom_in_ranges_from_the_fermi_level": {"−1.5 to 0 eV": 0.26, "−0.3 to 0 eV": 0.43, "0 to 0.3 eV": 0.57, "0 to 1.5 eV": 0.9}, "shares_at_the_fermi_level_percent": {"Y 4d": 84, "Te 5p": 6, "Bi 6p": 2, "Te 5s": 1, "the rest": 7}, "states_at_the_fermi_level_per_eV_per_atom_of_its_element": {"Y 4d": 0.91, "Bi 6s": 0.006, "Bi 6p": 0.094, "Te 5s": 0.009, "Te 5p": 0.083}}, "ground_state": {"method": "r²SCAN+rVV10", "program": "our DFT code", "energy_above_hull_meV_per_atom": 24, "magnetic_order": "none"}, "notes_on_the_results": {"notes": ["Part of Y 4d lies far down, among the s bands, which pull its lower mark down to −9.2 eV, and can pull its centre too, which comes out at −3.32 eV, so neither is given as a value.", "Within 1.5 eV of the Fermi level the density of states, per eV and atom and averaged over about 0.1 eV, is highest (1.52) at the upper end of that range. Within 1.5 eV of the Fermi level it is lowest (0.087) at −1.45 eV."]}, "run_times": {"this_property": ["Our DFT code, r²SCAN+rVV10 single point with density of states (10 atoms, 8×8×8 k-mesh, 15×15×15 k-mesh for the density of states): 65 s on 16 vCPUs (Intel Xeon)."]}}